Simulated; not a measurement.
{"formula": "BaCuMnTe3", "space_group": "Cmcm", "property": "Bader charges", "method": {"name": "r²SCAN+rVV10, with Bader's analysis of the density", "program": "our DFT code", "known_error": "In our tests on over 100 crystals, our DFT code's and VASP's mean charges of an element differed by 0.01 e in the median, and by about 0.3 e at most, in perchlorates, where our DFT code's match a calculation with all the electrons."}, "notes": ["Sites are numbered by element in the order of the structure's list, and are given only where an element's atoms differ by 0.05 e or more.", "A Bader charge is not an oxidation state: in a salt it's usually smaller, and in an alloy it also counts how the atoms share the space.", "Our own script averages the atoms' charges, and gives any maximum of the density on a bond between two like atoms of a non-metal or metalloid to those atoms.", "Electrons between the atoms, as in an electride, count as an atom's unless the density has a maximum there.", "The values leave out spin–orbit coupling.", "The remaining notes are on the crystal's structure and ground state.", "r²SCAN+rVV10 can give a metal moments that are too large, or that the real one lacks, and can choose the wrong order."], "values": {"mean_charges_e": {"Ba": 1.37, "Cu": 0.18, "Mn": 1.01, "Te": -0.85}, "charges_of_unlike_sites_e": {"Te1": -0.79, "Te2": -0.88}, "mean_basin_volumes_Å3": {"Ba": 27.1, "Cu": 15.1, "Mn": 13.7, "Te": 36.9}}, "structure": {"cell": {"a": 4.327, "b": 14.076, "c": 10.937}, "sites": [["Ba", "4c", 0, 0.2447, 0.25], ["Cu", "4c", 0, 0.5424, 0.25], ["Mn", "4a", 0, 0, 0], ["Te", "4c", 0, 0.9415, 0.25], ["Te", "8f", 0, 0.3669, 0.5421]], "relaxed_in": "r²SCAN+rVV10", "starting_structure": "a calculated one from the Alexandria database"}, "ground_state": {"method": "r²SCAN+rVV10", "program": "our DFT code", "energy_above_hull_meV_per_atom": 55, "magnetic_order": "ferromagnetic"}, "run_times": {"this_property": ["Our DFT code, r²SCAN+rVV10 single point with Bader charges (12 atoms, 320 k-points, spin-polarised): 1.7 min on 16 vCPUs (AMD EPYC)."]}}